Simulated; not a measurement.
{"formula": "YTaO4", "space_group": "I4_1/a", "property": "point defect", "of": {"defect": "Ta on Y's site"}, "method": {"name": "DD-RSH-CAM supercell at one k-point, with the atoms held where r²SCAN left them after a search in PBEsol, and corrected for its size", "program": "VASP 6.6.1, with our DFT code for the band gap and the permittivities, and pydefect 0.10.1 for the correction"}, "notes": ["Charges from +2 to 0 were calculated, in a supercell of 60 atoms whose images lie 9.9 Å apart. There, at one mean-value k-point, away from Γ, VASP relaxed eleven defect structures with PBEsol, and then, with r²SCAN, the best at each charge that the defect held. A relaxation stops, often at its first step in the second functional, once it is predicted to gain under 4 meV more in the first or 8 meV in the second, and that gain is counted. One that runs out of steps may have up to 50 meV left. The size correction (after Kumagai and Oba) uses a static permittivity of 15 to 21 by axis.", "Each charge's spin was chosen at a k-point that splits degenerate levels, and in PBEsol unless another came close there, so a higher one may be the true one. Only the nearest neighbours are listed, so longer bonds may be left out.", "The remaining notes are on the crystal's structure and ground state.", "In a wide-gap oxide of Ti, V, Nb, Ta, Mo or W, the gap in r²SCAN is typically 0 to 15% below the measured edge of absorption, by our tests."], "caution": "Some of these results are doubtful; see the notes after them.", "structure": {"origin_choice": 2, "cell": {"a": 5.198, "c": 10.96}, "sites": [["Y", "4a", 0, 0.25, 0.125], ["Ta", "4b", 0, 0.25, 0.625], ["O", "16f", 0.1793, 0.0015, 0.7156]], "relaxed_in": "r²SCAN", "starting_structure": "a guess, made by putting other elements into another crystal's structure, and relaxing or resizing it with learned potentials"}, "values": {"host_band_gap_eV": 7.36, "stable_charges": [2, 1, 0], "further_charges_may_be_stable": true, "transition_levels": [{"charges": "+2/+1", "above_valence_band_eV": 4.53, "below_conduction_band_eV": 2.83}, {"charges": "+1/0", "above_valence_band_eV": 5.89, "below_conduction_band_eV": 1.47}]}, "ground_state": {"method": "r²SCAN", "program": "our DFT code", "energy_above_hull_meV_per_atom": 15, "magnetic_order": "none"}, "notes_on_the_results": {"notes": ["VASP then ran DD-RSH-CAM on three of the defect's structures and on the perfect cell, with the atoms held. Those are the states that were stable in r²SCAN or might become so, with any other spin that lay lowest in PBEsol but that neither of the two could hold, and the hybrid hasn't tested any other charge. The valence-band top is the perfect cell's highest level, moved by r²SCAN's step from its k-point to the true top, and the gap of 7.4 eV is DD-RSH-CAM's by our DFT code. These values leave out spin–orbit coupling, which narrows the ground state's gap by 0.02 eV. DD-RSH-CAM's share of exact exchange falls from 100% at short range to 24% at long range, which is the inverse of the crystal's electronic permittivity, and is half way between at 0.3 Å. Where a band edge is made of d levels whose shell isn't full, DD-RSH-CAM's gap can be far too wide: by 1 to 3 eV in the monoxides from MnO to NiO (Liu et al., 2020, J. Phys.: Condens. Matter 32, 015502). In our tests it is 0.7 eV too wide in TiO₂, whose shell is empty, and in LiCoO₂, whose cobalt has no moment, it is 6.5 eV where HSE06 gives 4.2.", "As the Fermi level rises through the gap, the defect's charge goes from +2 to +1, then 0. (+2/+1) lies 4.53 eV above the valence-band top and 2.83 eV below the conduction-band bottom. (+1/0) lies 5.89 eV above the valence-band top and 1.47 eV below the conduction-band bottom. No negative state was found to be stable in the gap.", "Counting from the valence-band top, the study from r²SCAN's energies, in HSE06's gap of 6.1 eV, has (+2/+1) at 4.09 eV; (+1/0) at 5.05 eV. That puts (+2/+1) 1.97 eV and (+1/0) 1.00 eV below HSE06's conduction-band bottom.", "At a charge of +2, it has 8 O at 2.06 to 2.22 Å, where Y had 8 O at 2.34 to 2.37 Å. At a charge of +1, with one unpaired electron and 90% of the atoms' spin on one Ta, it has 8 O at 2.16 to 2.22 Å, where Y had 8 O at 2.34 to 2.37 Å. At a charge of 0, with two unpaired electrons and 80% of the atoms' spin on one Ta, it has 8 O at 2.21 to 2.28 Å, where Y had 8 O at 2.34 to 2.37 Å.", "Where Ta has a partly filled d or f shell, its levels are less sure, since its structures and spins come from semilocal functionals, and a hybrid too can misplace such a shell. No run was made at a negative charge, since the search stops where PBEsol shows no level of the defect's own for more electrons, so such a state isn't ruled out.", "The remaining notes are on the crystal's structure and ground state.", "The crystal lies 15 meV per atom above another structure of this formula, a measured one (COD 1535553) in space group P2/c."], "on_the_method": {"known_error": "This sort of defect wasn't checked systematically, but donors' levels deeper than 0.1 eV were 0.4 eV from measured ones on average, and anion vacancies' 0.2 eV."}}, "run_times": {"this_property": ["Our DFT code, r²SCAN DFPT permittivity and Born charges with their ground state (12 atoms, 75 k-points, further k-points of its own for the field's response): 12 s on 16 vCPUs (AMD EPYC).", "Our DFT code, RPA@r²SCAN dielectric matrix at one q-point with its ground state (12 atoms, 9 k-points, 1,329 empty bands, 150 eV screening cutoff): 26 s on 16 vCPUs (Intel Xeon).", "Our DFT code, DD-RSH-CAM single point (12 atoms, 32 k-points): 16 s on 16 vCPUs (Intel Xeon).", "Our DFT code, DD-RSH-CAM's screened stand-in single point with band energies (12 atoms, 32 k-points, bands at 4 k-points): 35 s on 16 vCPUs (Intel Xeon).", "Our DFT code, r²SCAN single point (12 atoms, 75 k-points): 7 s on 4 vCPUs (Intel Xeon).", "Our DFT code, HSE06 single point with band energies (12 atoms, 32 k-points, bands at 4 k-points): 28 s on 16 vCPUs (Intel Xeon).", "Our DFT code, r²SCAN single point with band energies (12 atoms, 128 k-points, bands at 4 k-points): 9 s on 4 vCPUs (Intel Xeon).", "Our DFT code, r²SCAN DFPT Γ-point phonons, permittivity and Born charges with their ground state (12 atoms, 75 k-points, further k-points of its own for the field's response): 15 s on 16 vCPUs (AMD EPYC).", "pydefect, finite-size charge corrections, 9 runs: 2 to 3 s each on 4 vCPUs, summing to 20 s.", "Its runs, timed or not, include those on the perfect crystal, and the semilocal search for the defect's structures."]}}